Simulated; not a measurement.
{"formula": "Zr6C3O2", "space_group": "C2/m", "property": "electric field gradients and quadrupole couplings", "method": {"name": "r²SCAN", "program": "dft", "known_error": "In our tests on 74 crystals, 83 quadrupole couplings of various elements lay typically 10% from the measured ones, and within 25% four times in five, though small ones can be far off."}, "notes": ["The gradients are for atoms at rest. Vzz is the tensor's principal value of largest size. A coupling is the size of eQVzz/h, for the isotope's tabulated quadrupole moment Q (Stone, IAEA, INDC(NDS)-0833, 2021). A site's number counts its element's sites in the structure's order."], "caution": "Some of these results are doubtful; see the notes after them.", "structure": {"cell": {"a": 5.715, "b": 9.884, "c": 5.693, "beta": 109.53}, "sites": [["Zr", "4i", 0.2482, 0, 0.7676], ["Zr", "8j", 0.2426, 0.1708, 0.2394], ["C", "2a", 0, 0, 0], ["C", "4g", 0, 0.3332, 0], ["O", "4h", 0, 0.1653, 0.5]], "relaxed_in": "r²SCAN", "starting_structure": "a calculated one from the Alexandria database"}, "values": {"sites": {"Zr1": {"Vzz_1e21_V_per_m2": -2.87, "asymmetry": 0.96, "isotope": "91Zr", "quadrupole_coupling_size_MHz": 12.2, "highest_NQR_line_MHz": 3.26}, "Zr2": {"Vzz_1e21_V_per_m2": -2.64, "asymmetry": 0.92, "isotope": "91Zr", "quadrupole_coupling_size_MHz": 11.2, "highest_NQR_line_MHz": 3.01}, "C1": {"Vzz_1e21_V_per_m2": 0.44, "asymmetry": 0.23}, "C2": {"Vzz_1e21_V_per_m2": 0.47, "asymmetry": 0.03}, "O": {"Vzz_1e21_V_per_m2": -0.51, "asymmetry": 0.29, "Vzz_axis": "at 50° to its shortest bond (to Zr)", "isotope": "17O", "quadrupole_coupling_size_MHz": 0.316, "highest_NQR_line_MHz": 0.093}}}, "ground_state": {"method": "r²SCAN", "program": "dft", "energy_above_hull_meV_per_atom": 0, "magnetic_order": "none"}, "notes_on_the_results": {"notes": ["By Löwdin's projections, O's p orbital along the axis of Vzz holds 1.66 electrons, and the two across it 1.66 each on average. These counts move charge from anions to cations, so they compare only between sites with like neighbours, and to about 0.03 electron. In our tests an imbalance of under 0.2 electron followed the gradient poorly.", "At Zr1, Zr2, C1 and C2, a coarser mesh of k-points may change the gradient by up to a quarter, or by 0.04 × 10²¹ V/m² where it is small.", "Where the asymmetry is near 1, Vzz's sign and axis say little."]}, "run_times": {"this_property": ["r²SCAN single point with electric field gradients, 2 runs (11 atoms): 8 s (576 k-points) and 15 s (11×11×11 k-mesh) on 16 vCPUs (AMD EPYC).", "r²SCAN single point (11 atoms, 576 k-points): 12 s on 16 vCPUs (AMD EPYC).", "Together these used 9.3 vCPU-minutes."]}}